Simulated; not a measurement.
{"molecule": "MgCp(tBu)", "what": "The cross section and rate for the ionisation of (tert-butyl)(cyclopentadienyl)magnesium by electrons, with its polarisability, in the gas", "formula": "C9H14Mg", "ligands": {"Cp": "cyclopentadienyl", "tBu": "tert-butyl"}, "about": "Each species is calculated as one molecule in vacuum, in its lowest form found. Molecules are chosen to fill series, and some have never been made.", "series": ["The ions of Mg(tBu)X, in the gas", "The ions of MgCpX, in the gas", "The ions of MgCp₂₋ₙ(tBu)ₙ, in the gas"], "method": {"structure": "The lowest form found of the neutral, a singlet, from starts that the learned potential OrbMol-v2 proposed. It was relaxed in ωB97X-D3(BJ), in PySCF.", "cross_section": "The binary-encounter-Bethe (BEB) model of Kim and Rudd (Phys. Rev. A 50, 3954), a formula with no fitted constant, on the binding and kinetic energies of Hartree–Fock orbitals from PySCF 2.15.1. Those are in def2-TZVP. The level with the largest share (98%) of the orbital that ωB97X-D3(BJ)'s ion lacks is moved to ωB97M-V's vertical ionisation energy, as is any that lies above that, and the others keep Hartree–Fock's energies, which are often too deep. The rates depend strongly on those levels, so they're rougher than the peak. It's the total over all the ions that a collision gives, but leaves out excitation followed by autoionisation. Orbitals of like energies are listed together. Atoms beyond Ne have that basis uncontracted, and SBKJC core potentials, after Huo and Kim (Chem. Phys. Lett. 319, 576). Ionisation from those cores is left out.", "on_G₀W₀'s_levels": "The same sum, on ωB97X-D3(BJ)'s orbitals in that basis, with their binding energies from PySCF's G₀W₀ (density-fitted, by analytic continuation), and with no level moved. Each estimates a band of the photoelectron spectrum, without spin–orbit coupling, though beyond about 20 eV a real band often breaks up into satellites. Levels that DFT puts deeper than 40 eV only keep DFT's energies, and are marked so. A level's make-up is Löwdin's, in the free atoms' orbitals.", "dipole_and_polarisability": "ωB97M-V without its VV10 term, in PySCF, with all electrons in x2c-TZVPPall and diffuse functions. The polarisability is the electronic part alone, from the dipole in small static fields."}, "checks_against_measurements": ["On 13 measured peak cross sections of main-group molecules (etchants, CO2 and halides of Si, Ga, Ge and Sn), BEB on Hartree–Fock's levels is off by a mean of 1.54 Å² (20.6%), and it misses the limits that were set beforehand (20% in values, 50% in their differences, and 85% of those with the right sign). Its mean signed error is -9.8%, and its largest is 3.71 Å². Its differences between related molecules are 38% off, and 10 of the 11 that are clearly not zero have the right sign. On those 13, BEB on G₀W₀'s levels is off by 22.7%, and misses the limits too. On 7 more (alcohols, oxides of nitrogen and C2H2), which are too few to judge, the two are off by 12.5% and 20.6%, or 16.1% and 19.5% with a rough value for SiMe4.", "The rates, and the cross sections away from the peak, aren't checked.", "On 240 measured photoelectron bands up to 20 eV, of 50 small closed-shell molecules with no metal (matched in order), G₀W₀ is off by a mean of 0.24 eV (1.6%) and at most 1.0 eV, which passes the limit of 3% that was set beforehand. On 58 measured first bands of closed shells, many with heavy atoms, G₀W₀ is off by a mean of 0.15 eV (1.3%) and at most 0.5 eV, which passes the limit of 3% that was set beforehand. Radicals' aren't checked.", "On 16 measured polarisabilities (of hydrides, halides, three metallocenes and OsO4), ωB97M-V is off by a mean of 0.31 Å³ (3.6%), which passes the limit of 6% that was set beforehand, as do its trends. It had no case like this one, so this counts as unchecked."], "vertical_ionisation_energy_eV": {"ωB97M-V": 7.76, "PBE0-D3(BJ)": 7.57, "r²SCAN-D4": 7.45, "B2GP-PLYP-D3(BJ)": 7.7}, "Hartree–Fock_orbitals_[binding_eV,kinetic_eV,electrons]": [[8.4, 28.0, 2, "moved to the ionisation energy"], [9.0, 27.3, 4], [11.9, 34.3, 4], [13.4, 28.0, 2], [13.9, 26.5, 4], [14.4, 36.6, 4], [15.0, 22.8, 2], [15.1, 34.2, 4], [15.5, 25.3, 4], [16.1, 21.9, 2], [19.3, 26.6, 2], [19.3, 33.5, 2], [20.2, 35.5, 4], [24.6, 34.4, 4], [26.2, 41.0, 4], [28.4, 34.0, 2], [32.0, 37.4, 2], [305.3, 435.9, 18]], "BEB_cross_section_Å²": {"8 eV": 0.0602, "10 eV": 0.977, "12 eV": 2.24, "15 eV": 4.58, "20 eV": 9.89, "30 eV": 17.6, "50 eV": 23.6, "70 eV": 24.7, "100 eV": 23.7, "200 eV": 18.5, "500 eV": 10.7, "1000 eV": 6.44}, "its_peak": {"eV": 70, "Å²": 24.7}, "BEB_rate_coefficient_for_Maxwellian_electrons_m³_per_s": {"kT = 2 eV": {"value": 1.2e-15, "with_the_methods'_highest_and_lowest_ionisation_energies": [1.2e-15, 1.3e-15]}, "kT = 3 eV": {"value": 7.3e-15, "with_the_methods'_highest_and_lowest_ionisation_energies": [7.3e-15, 7.8e-15]}, "kT = 5 eV": {"value": 3.9e-14, "with_the_methods'_highest_and_lowest_ionisation_energies": [3.9e-14, 4.1e-14]}, "kT = 10 eV": {"value": 1.8e-13, "with_the_methods'_highest_and_lowest_ionisation_energies": [1.8e-13, 1.9e-13]}}, "on_G₀W₀'s_levels": {"G₀W₀_levels_[binding_eV,kinetic_eV,electrons,make-up]": [[7.9, 28.5, 2, "64% C 2p"], [8.9, 29.2, 4, "98% C 2p"], [11.2, 34.9, 4, "75% C 2p, 22% H 1s"], [12.7, 28.7, 2, "56% C 2p, 43% H 1s"], [13.1, 27.1, 4, "61% C 2p, 37% H 1s"], [13.2, 37.1, 4, "78% C 2p"], [13.6, 23.9, 2, "90% C 2p"], [13.8, 35.1, 4, "70% C 2p, 27% H 1s"], [14.5, 25.9, 4, "67% C 2p, 29% H 1s"], [14.9, 22.0, 2, "71% C 2p, 23% H 1s"], [17.3, 35.3, 2, "43% C 2p, 29% C 2s"], [17.6, 26.1, 2, "57% C 2p, 30% H 1s"], [18.1, 36.3, 4, "48% C 2p, 25% C 2s"], [21.7, 35.3, 4, "48% C 2s, 34% H 1s"], [22.5, 41.7, 4, "56% C 2s, 30% C 2p"], [24.4, 34.7, 2, "66% C 2s, 21% H 1s"], [27.0, 38.0, 2, "65% C 2s, 25% C 2p"], [279.3, 435.5, 18, "99% C 1s", "DFT's"]], "BEB_cross_section_Å²": {"8 eV": 0.0145, "10 eV": 0.904, "12 eV": 2.27, "15 eV": 5.31, "20 eV": 11.5, "30 eV": 20.0, "50 eV": 26.4, "70 eV": 27.4, "100 eV": 26.2, "200 eV": 20.2, "500 eV": 11.6, "1000 eV": 6.99}, "its_peak": {"eV": 68, "Å²": 27.4}, "BEB_rate_coefficient_for_Maxwellian_electrons_m³_per_s": {"kT = 2 eV": 1.2e-15, "kT = 3 eV": 7.9e-15, "kT = 5 eV": 4.4e-14, "kT = 10 eV": 2.1e-13}, "agreement": "Its first level, at 7.94 eV, is 2% above ωB97M-V's vertical ionisation energy. Its peak is 11% above that on Hartree–Fock's levels, and its rate at kT = 3 eV is 8% above theirs."}, "in_ωB97M-V": {"dipole_moment_D": 1.15, "mean_polarisability_Å³": 19.2}, "atoms_in_ωB97X-D3(BJ)_Å": "Mg 0.000 0.000 0.000; C -1.321 0.213 -1.896; C -1.410 -1.135 -1.452; C -0.116 -1.718 -1.555; C 0.772 -0.730 -2.063; C 0.027 0.464 -2.273; H -2.148 0.922 -1.961; H -2.316 -1.642 -1.117; H 0.143 -2.750 -1.313; H 1.832 -0.871 -2.279; H 0.416 1.399 -2.679; C -0.356 1.893 2.299; C 0.431 0.618 1.961; C 1.932 0.910 2.107; C 0.042 -0.482 2.961; H -1.448 1.741 2.236; H -0.140 2.235 3.334; H -0.101 2.733 1.628; H 2.178 1.239 3.140; H 2.555 0.021 1.901; H 2.271 1.714 1.429; H -1.035 -0.722 2.922; H 0.595 -1.422 2.786; H 0.263 -0.171 4.004", "run_times": ["ωB97X-D3(BJ) relaxations of a neutral species, with its vibrations, and its single points in four functionals and with spin–orbit coupling, and its ions at that structure, its Hartree–Fock orbitals and its dipole in small fields, in PySCF (24 atoms): 1,143 s on 8 vCPUs (AMD EPYC).", "ωB97X-D3(BJ) single points of a neutral and its cation, with the neutral's Hartree–Fock orbitals and G0W0 levels, in PySCF (24 atoms): 226 s on 8 vCPUs (Intel Xeon)."]}